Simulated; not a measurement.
{"formula": "CdZn4Se4S", "space_group": "Imm2", "property": "point defect", "of": {"defect": "interstitial H"}, "method": {"name": "HSE06 supercell at one k-point, with the atoms held where r²SCAN left them after a search in PBEsol, and corrected for its size", "program": "VASP 6.6.1, with our DFT code for the band gap and the permittivities, and pydefect 0.10.1 for the correction", "known_error": "Hydrogen's levels were 0.09 eV from measured ones on average in eight semiconductors."}, "notes": ["Charges from +1 to −1 were calculated, in a supercell of 50 atoms whose images lie 9.9 Å apart. There, at one mean-value k-point, away from Γ, VASP relaxed eleven defect structures with PBEsol, and then, with r²SCAN, the best at each charge that the defect held. A relaxation stops, often at its first step in the second functional, once it is predicted to gain under 4 meV more in the first or 8 meV in the second, and that gain is counted. One that runs out of steps may have up to 50 meV left. The size correction (after Kumagai and Oba) uses a static permittivity of 9.5.", "Only its likeliest places were calculated, so a lower one may have been missed. Only the nearest neighbours are listed, so longer bonds may be left out.", "The remaining notes are on the crystal's structure and ground state.", "The gap in r²SCAN is typically 20 to 30% too narrow, by our tests."], "structure": {"cell": {"a": 4.03, "b": 20.11, "c": 5.722}, "sites": [["Cd", "2a", 0, 0, 0], ["Zn", "4d", 0, 0.203, 0.0213], ["Zn", "4d", 0, 0.4007, 0.0198], ["Se", "4d", 0, 0.105, 0.2758], ["Se", "4d", 0, 0.3016, 0.2743], ["S", "2b", 0, 0.5, 0.2309]], "relaxed_in": "r²SCAN", "starting_structure": "a calculated one from the Materials Project"}, "values": {"host_band_gap_eV": 2.3, "stable_charges": [1, -1], "transition_levels": [{"charges": "+1/-1", "above_valence_band_eV": 1.88, "below_conduction_band_eV": 0.42}]}, "ground_state": {"method": "r²SCAN", "program": "our DFT code", "energy_above_hull_meV_per_atom": 13, "magnetic_order": "none"}, "notes_on_the_results": {"notes": ["VASP then ran HSE06 on four of the defect's structures and on the perfect cell, with the atoms held. Those are the states that were stable in r²SCAN or might become so, and the hybrid hasn't tested any other charge. The valence-band top is the perfect cell's highest level, moved by r²SCAN's step from its k-point to the true top, and the gap of 2.3 eV is HSE06's by our DFT code.", "As the Fermi level rises through the gap, the defect's charge goes from +1 to −1. (+1/−1) lies 1.88 eV above the valence-band top and 0.42 eV below the conduction-band bottom. It takes more than one electron at once (negative U), and there the charge 0 lies 0.40 eV higher by a hydrogen-like estimate.", "Counting from the valence-band top, the study from r²SCAN's energies, in the same gap, has (+1/−1) at 1.75 eV.", "At a charge of +1, it has 1 S at 1.35 Å, and one Zn atom has moved 0.8 Å away from it. At a charge of −1, it has 1 Zn at 1.69 Å and 1 Cd at 2.09 Å, and one Zn atom has moved 0.7 Å towards it."]}, "run_times": {"this_property": ["Our DFT code, r²SCAN single point (10 atoms, 40 k-points): 6 s on 4 vCPUs (AMD EPYC 9R45).", "Our DFT code, HSE06 single point (10 atoms, 48 k-points): 54 s on 16 vCPUs (Intel Xeon).", "Our DFT code, r²SCAN single point with band energies (10 atoms, 100 k-points, bands at 4 k-points): 33 s on 4 vCPUs (Intel Xeon Platinum 8259CL).", "Our DFT code, r²SCAN DFPT Γ-point phonons, permittivity and Born charges with their ground state (10 atoms, 60 k-points, 405-point k-mesh for the density and further k-points of its own for the field's response): 6.5 min on 4 vCPUs (Intel Xeon 6975P-C).", "pydefect, finite-size charge corrections, 17 runs: 2 to 4 s each on 4 vCPUs (AMD EPYC), summing to 44 s.", "Its runs, timed or not, include those on the perfect crystal, and the semilocal search for the defect's structures."]}}